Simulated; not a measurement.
{"formula": "V2O3F3", "space_group": "P1", "property": "Bader charges", "method": {"name": "r²SCAN+U (U = 1 eV on V), with Bader's analysis of the density", "program": "our DFT code", "known_error": "In our tests on over 100 crystals, our DFT code's and VASP's mean charges of an element differed by 0.01 e in the median, and by about 0.3 e at most, in perchlorates, where our DFT code's match a calculation with all the electrons."}, "notes": ["Sites are numbered by element in the order of the structure's list, and are given only where an element's atoms differ by 0.05 e or more.", "A Bader charge is not an oxidation state: in a salt it's usually smaller, and in an alloy it also counts how the atoms share the space.", "Our own script averages the atoms' charges, and gives any maximum of the density on a bond between two like atoms of a non-metal or metalloid to those atoms.", "The remaining notes are on the crystal's structure and ground state.", "r²SCAN+U can choose the wrong magnetic order, or give one to a crystal that really has none.", "A U can give moments to a compound with one d electron that really has none, as it does the metal SrVO₃, and VO₂, whose ions really pair."], "caution": "The crystal's structure or ground state is in some doubt; see the notes after the results.", "values": {"mean_charges_e": {"V": 2.36, "O": -0.87, "F": -0.7}, "charges_of_unlike_sites_e": {"V1": 2.29, "V2": 2.3, "V3": 2.44, "V4": 2.43, "V5": 2.29, "V6": 2.4, "O1": -0.89, "O2": -0.86, "O3": -0.87, "O4": -0.85, "O5": -0.89, "O6": -0.84, "O7": -0.89, "O8": -0.89, "O9": -0.89, "F1": -0.69, "F2": -0.7, "F3": -0.7, "F4": -0.71, "F5": -0.67, "F6": -0.68, "F7": -0.71, "F8": -0.73, "F9": -0.7}, "mean_basin_volumes_Å3": {"V": 6.7, "O": 14.5, "F": 13.5}}, "structure": {"cell": {"a": 5.112, "b": 5.151, "c": 12.957, "alpha": 89.4, "beta": 89.26, "gamma": 60.25}, "sites": [["V", "1a", 0, 0, 0], ["V", "1a", 0.0303, 0.0216, 0.4881], ["V", "1a", 0.3292, 0.3132, 0.8236], ["V", "1a", 0.3659, 0.3732, 0.3281], ["V", "1a", 0.6517, 0.6842, 0.1527], ["V", "1a", 0.691, 0.619, 0.6607], ["O", "1a", 0.0478, 0.4267, 0.7404], ["O", "1a", 0.1102, 0.2222, 0.4104], ["O", "1a", 0.2647, 0.6493, 0.4095], ["O", "1a", 0.2671, 0.1059, 0.9051], ["O", "1a", 0.3722, 0.764, 0.0749], ["O", "1a", 0.4738, 0.5864, 0.7466], ["O", "1a", 0.5882, 0.4183, 0.2446], ["O", "1a", 0.7791, 0.3351, 0.5827], ["O", "1a", 0.7978, 0.9146, 0.0782], ["F", "1a", 0.021, 0.5672, 0.2464], ["F", "1a", 0.1126, 0.6734, 0.9042], ["F", "1a", 0.3676, 0.9195, 0.5803], ["F", "1a", 0.4407, -0.0047, 0.2493], ["F", "1a", 0.6201, 0.0132, 0.7441], ["F", "1a", 0.6764, 0.0777, 0.4111], ["F", "1a", 0.6854, 0.2639, 0.909], ["F", "1a", 0.9323, 0.7659, 0.578], ["F", "1a", 0.9535, 0.341, 0.0757]], "relaxed_in": "r²SCAN+U (U = 1 eV on V)", "starting_structure": "a calculated one from the Materials Project"}, "ground_state": {"method": "r²SCAN+U", "program": "our DFT code", "energy_above_hull_meV_per_atom": 16, "magnetic_order": "antiferromagnetic"}, "notes_on_the_results": {"notes": ["The remaining notes are on the crystal's structure and ground state.", "Another structure of this formula, one built by analogy in space group P-1, is large and not calculated here, and lies about 10 meV per atom below the crystal by learned potentials' estimate. The estimate rests on a structure that a learned potential relaxed, and DFT didn't."]}, "run_times": {"this_property": ["Our DFT code, r²SCAN+U single point with Bader charges (48 atoms, 96 k-points, spin-polarised): 5.6 min on 16 vCPUs (Intel Xeon)."]}}